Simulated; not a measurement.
{"fragment": "Al(CH3CH(CH2)CH3)", "formula": "AlC4H9", "abbreviations": {"CH3CH(CH2)CH3": "isobutyl, C4H9"}, "face": "γ-TiAl(110)", "about": "Part of a network of reactions for the thermal atomic layer deposition of TiAl on itself. The slab was cut from the crystal at rev-vdW-DF2's lattice (a = 2.808, c = 4.064 Å), and is 8.4 Å thick, with its lowest 57% of atoms held and Al outermost. Its indices are those of the usual four-atom cell, whose a is √2 times that one. In rev-vdW-DF2 it had the lowest surface energy, by only 1 to 3%, of 8 endings of 5 low-index faces that aren't polar, each in its smallest cell, at chemical potentials midway between those of the film's equilibria with its two neighbouring solids. In rev-vdW-DF2's tests of this slab with Cl, CO and an adatom, a finer k-mesh than the energies' moved an energy of adsorption by up to 0.02 eV (1.3%), a wider cell (where the site was the same) by 0.02 eV (1.4%), and more held layers by 0.09 eV (6.0%), where the percentages are of those energies' mean size. The film is taken to be this form of the crystal, though it may grow in another, or be amorphous. The clean slab has no moment in rev-vdW-DF2, but r²SCAN+rVV10 has a magnetic state that is 5 meV an atom lower, which isn't used.", "method": "Plane-wave PAW DFT. rev-vdW-DF2 made the structures and vibrations, from starts that learned potentials proposed, and r²SCAN+rVV10, optB88-vdW and RPBE are single points on those structures. optB88-vdW is close kin to rev-vdW-DF2, so their agreement shows little, and RPBE has no dispersion, so it binds large fragments too weakly. A star marks what is adsorbed. Each fragment is alone in its cell on a clean face, where a film that grows is crowded and rough. Energies are electronic, with no zero-point energy unless they say so. The slab is Al48Ti36, with its lowest 48 atoms held, in a cell of 1.37 nm² by 27.5 Å, with a dipole correction. Its k-mesh is 2×2 shifted for structures and 3×3 for energies, which are extrapolated from a Gaussian smearing of 0.2 eV. Each energy had a search for lower electronic states. rev-vdW-DF2's also tested for a magnet, and the other methods have spin only where it found one. Free molecules and solids were relaxed in rev-vdW-DF2 too, in cells and meshes of their own, and each method has one cutoff for them and the slab. Atoms count as bonded within 1.22 times the sum of their covalent radii plus 0.1 Å, and hollows of different stacking aren't told apart. Wavenumbers are with the slab held still, so by the reduced mass the stretch of a bond to one of its atoms is too low, by up to about half where that atom is much the lighter.", "search": "The learned potential PET-MAD relaxed 112 starts, which were made by docking it at random sites. It then tried 96 changes to the lowest. Another learned potential relaxed 144 more starts. DFT relaxed 5 of the proposed structures.", "known_errors": ["Against 9 binding energies of H, O and small molecules on Ru, Rh and Ir, derived from measurements, the mean absolute error was 0.33 eV (29% of the mean size) in rev-vdW-DF2, 0.49 (43%) in r²SCAN+rVV10, 0.33 (29%) in optB88-vdW and 0.29 (25%) in RPBE. In rev-vdW-DF2, all of them were too strong. RPBE's error is mostly that of NH₃ and two alkanes, which it binds too weakly or not at all. In rev-vdW-DF2, 7 differences between them of over 0.2 eV (0.61 on average) were 25% off, and 100% had the right sign. So rev-vdW-DF2 missed our pass mark (0.2 eV and 25%, with differences under 50% off and 85% right in sign). Trends between faces are barely tested. No measured case had a halogen, a precursor or a large ligand, or was on Mo or a compound.", "In all 26 whole reactions that were checked against tabulated enthalpies (of metal halides, carbonyls and RuO₄), all four methods put the way from the gaseous precursor to the film too far uphill, by a mean 1.6 to 1.9 eV a molecule (47% to 57% of the mean size). Their spread doesn't show this error, and how it's shared among the steps is unknown.", "A random 75 early fragments were searched again, about three times as hard and from another seed. In rev-vdW-DF2 that found a state over 0.1 eV lower (3% of a mean formation energy) in 6 of them, by at most 0.8 eV. The larger ones among them had had about 50 to 65 starts on PET-MAD, where later ones have 112."], "first_starts_that_became_something_else_on_PET-MAD": {"Al* + CH3CH(CH2)CH3*": 1}, "formation_energy_eV": {"reaction": "Al(solid) + 4 CH4(g) → Al(CH3CH(CH2)CH3)* + 3.5 H2(g)", "rev-vdW-DF2": 1.5, "r²SCAN+rVV10": 1.74, "optB88-vdW": 1.4, "RPBE": 2.53, "range": "1.13 eV, 63% of their mean size (0.34 eV without RPBE)", "signs": "agree"}, "in_rev-vdW-DF2": {"bonded": "Al to 4 Al and 1 Ti", "bonds_to_the_slab_Å": {"Al1–Ti(s)": [2.58], "Al1–Al(s)": [2.83, 2.83, 2.86, 2.86]}, "own_bonds_Å": {"Al1–C2": 2.0, "C2–C5": 1.54, "C5–C7": 1.53, "C5–C11": 1.53}, "bader_charge_e": -0.13, "bader_charges_e": {"Al1": 0.58, "C2": -0.67, "C5": 0.09, "C7": 0.01, "C11": 0.02}, "work_function_eV": {"clean": 4.29, "with_it": 4.07}, "d_band_centre_of_the_bonded_atoms_when_clean_eV": 1.13, "largest_move_of_a_slab_atom_Å": 0.13, "wavenumbers_cm-1": "36 39 55 81 99 144 192 222 238 272 342 363 481 579 645 788 894 940 945 996 1003 1150 1160 1179 1285 1314 1347 1363 1389 1421 1433 1440 1451 2872 2889 2905 2907 2944 2967 2973 2996 3001", "structure_Å": "Al1 0.00 0.00 1.21; C2 -0.08 0.12 3.20; H3 0.35 1.10 3.47; H4 -1.15 0.18 3.46; C5 0.59 -1.00 4.02; H6 0.40 -0.79 5.09; C7 -0.02 -2.37 3.71; H8 0.42 -3.16 4.34; H9 -1.11 -2.37 3.85; H10 0.18 -2.65 2.66; C11 2.11 -1.02 3.83; H12 2.55 -0.03 4.06; H13 2.37 -1.27 2.79; H14 2.58 -1.77 4.48; Ti(s) 0.00 -0.04 -1.37; Al(s) -2.16 1.35 -0.02; Al(s) 2.15 1.35 -0.02; Al(s) 2.14 -1.43 -0.02; Al(s) -2.14 -1.44 -0.02"}, "run_times": ["a search for a fragment's poses with the learned potential PET-MAD (98 atoms): 730 s on 16 vCPUs (Intel Xeon).", "relaxations with a learned potential, and not DFT (98 atoms): 35 s on one shared H100.", "rev-vdW-DF2 relaxation of a slab, 6 runs (84 to 98 atoms): 24 to 477 s each on 16 vCPUs (AMD EPYC, Intel Xeon).", "rev-vdW-DF2 single point on a slab, with a search for lower electronic states, 3 runs (84 to 98 atoms): 22 to 672 s each on 16 vCPUs (AMD EPYC, Intel Xeon).", "r²SCAN+rVV10 single point on a slab, with a search for lower electronic states, 2 runs (84 to 98 atoms): 122 to 261 s each on 16 vCPUs (AMD EPYC, Intel Xeon).", "optB88-vdW single point on a slab, with a search for lower electronic states, 2 runs (84 to 98 atoms): 37 to 54 s each on 16 vCPUs (AMD EPYC).", "RPBE single point on a slab, with a search for lower electronic states, 2 runs (84 to 98 atoms): 27 to 92 s each on 16 vCPUs (AMD EPYC, Intel Xeon).", "rev-vdW-DF2 force constants of an adsorbate by finite differences in the DFT code, 3 runs (98 atoms): 364 to 926 s each on 16 vCPUs (AMD EPYC, Intel Xeon)."]}